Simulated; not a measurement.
{"formula": "BaV10O15", "space_group": "Cmce", "property": "orbital make-up of the electronic states", "method": {"name": "r²SCAN+U (U = 1 eV on V), with Löwdin's projections of the states", "program": "our DFT code", "known_error": "In our tests on eleven compounds of Cr to Ni, VASP's U, which acts on other orbitals than our DFT code's, gave the d states 1 to 9 points more of the valence edge, in one made the lowest empty state another band's, and moved the d states' centre up by up to 0.4 eV and the anion's p down by up to 0.6 in the five where those were compared, while another choice of orbitals often changes a share by 10 to 60% of itself."}, "notes": ["Our DFT code projects the states on free atoms' orbitals, made orthogonal by Löwdin's method, and our own script averages over energy, so counts and shares are approximate.", "A shell's centre is the mean energy of the middle 80% of its filled states, over all its element's atoms, and its marks are the means around their 10% and 90% points. Its count includes its share of the bonds, so a formally empty shell has one too.", "What a shell has below the lowest energy that is counted, as in the 2s bands of N, O and F, is left out, so its count can be short.", "Energies are from the valence-band top, and states are counted down to −12 eV, or −17 for Ba 5p. A shell may have gaps between its marks, so its centre is a mean and needn't be a level. Weight in a distant band can pull a mark far out, and the centre too.", "The U lowers the filled states of the shell that it acts on and raises the empty ones, so these figures depend on its size.", "The shares of the highest filled and the lowest empty state are means over any states that are degenerate with them. Those within 0.3 eV can differ, since a flatter band nearby can outweigh that state.", "The rest of the states lies in shells that aren't named, such as most elements' outer s, or in no orbital, as between the atoms. Most metals' empty p shells aren't projected on, so their neighbours' counts and shares take in part of that weight.", "The empty d shell of Ba is projected on for the shares, and not for the counts.", "The d shell of Ba is wide enough to take in part of the neighbours' states, so its weight in the filled states can be too high.", "These states are calculated without spin–orbit coupling, which would split Ba 5p.", "The remaining notes are on the crystal's structure and ground state.", "In our tests on oxides, the gap in r²SCAN with a U missed measured ones by 0.5 eV on average, and was about as often too wide as too narrow.", "r²SCAN+U can choose the wrong magnetic order, or give one to a crystal that really has none."], "caution": "The crystal's structure or ground state is in some doubt; see the notes after the results.", "values": {"filled_shells": {"Ba 5p": {"electrons_per_atom": 5.9, "centre_eV": -12.93, "lower_mark_eV": -13.0, "upper_mark_eV": -12.3}, "V 3d": {"electrons_per_atom": 3.2, "centre_eV": -2.47, "lower_mark_eV": -6.2, "upper_mark_eV": -0.2}, "O 2p": {"electrons_per_atom": 5.0, "centre_eV": -4.89, "lower_mark_eV": -6.6, "upper_mark_eV": -3.0}}, "shares_within_0.3_eV_of_the_valence_band_top_percent": {"V 3d": 79, "O 2p": 19, "the rest": 2}, "shares_within_0.3_eV_of_the_conduction_band_bottom_percent": {"V 3d": 88, "O 2p": 11, "the rest": 1}, "shares_of_the_highest_filled_state_percent": {"V 3d": 76, "O 2p": 21, "the rest": 2}, "shares_of_the_lowest_empty_state_percent": {"V 3d": 86, "O 2p": 12, "the rest": 2}}, "structure": {"cell": {"a": 11.58, "b": 10.173, "c": 9.549}, "sites": [["Ba", "4a", 0, 0, 0], ["V", "8f", 0, 0.1772, 0.3686], ["V", "16g", 0.1248, 0.0862, 0.6416], ["V", "16g", 0.2442, 0.166, 0.1187], ["O", "4b", 0.5, 0, 0], ["O", "8d", 0.26, 0, 0], ["O", "8e", 0.25, 0.3223, 0.25], ["O", "8f", 0, 0.1574, 0.7541], ["O", "16g", 0.123, 0.2381, 0.5032], ["O", "16g", 0.1257, 0.0865, 0.2578]], "relaxed_in": "r²SCAN+U (U = 1 eV on V)", "starting_structure": "a measured one from the Crystallography Open Database"}, "ground_state": {"method": "r²SCAN+U", "program": "our DFT code", "energy_above_hull_meV_per_atom": 0, "magnetic_order": "antiferromagnetic", "kind_of_order_is_decided_in_this_method": false}, "notes_on_the_results": {"notes": ["The highest energy at which Ba 5p holds most of the states is −12.83 eV, and the next band begins 5.30 eV above that.", "The remaining notes are on the crystal's structure and ground state.", "The magnetic order is undecided, since the lowest states are too close to rank with confidence.", "In its magnetic order, a distortion strains the crystal by up to 0.3% and shifts atoms by up to 0.01 Å, which is averaged out in the structure that is given.", "The electrons with a U may settle in several states, and this is the lowest that a search found in this cell."]}, "run_times": {"this_property": ["Our DFT code, r²SCAN+U single point with density of states, 2 runs (52 atoms, 48 k-points, 384-point k-mesh for the density of states, spin-polarised): 11 to 14 min each on 16 vCPUs (AMD EPYC).", "Of these, the runs added for the analysis of the shells used 3.0 vCPU-hours.", "Of these, the runs added for the analysis of the band edges used 3.7 vCPU-hours."]}}